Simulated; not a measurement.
{"formula": "C6H9N3O5", "space_group": "P-1", "property": "relaxed structure and formation energy", "method": {"name": "r²SCAN+rVV10", "program": "dft", "known_error": "On molecular and organic crystals with hydrogen in our tests, none with a Hubbard U, it put 14 formation energies 0.1 eV per atom below their measured enthalpies, and made volumes 5% too small, on average. Its competing phases and elements may have used any of our builds. Put on one zero, their energies agreed within 0.13 meV per atom in nine of ten, but about one magnetic run in fifty ended in another state."}, "notes": ["The hull is built from a list of measured and predicted phases of these elements, in the same method. Most of those were relaxed by a learned potential and then loosely by DFT, which in a few left the potential's cell as it was.", "The formation energy leaves out zero-point energy, which matters with so much hydrogen, and in our tests those of compounds rich in N–H bonds lay 0.06 to 0.19 eV per atom below their measured enthalpies.", "The cohesive energy is relative to free atoms, and not to free molecules.", "An organic compound can lie far above the hull and still keep, since its bonds change only over high barriers.", "The groups are judged by their atoms' distances, and leave out bonds to metals.", "A label such as C1 counts that element's sites, in the structure's order.", "The formation energy is relative to graphite, H₂ molecules, O₂ molecules and N₂ molecules.", "Our list of phases has no other structure of this formula, so none was compared.", "In a crystal of molecules, the gap in r²SCAN+rVV10 was typically 35 to 45% narrower than by G₀W₀ in our tests."], "values": {"formation_energy_eV_per_atom": -0.572, "energy_above_hull_meV_per_atom": 147, "cohesive_energy_eV_per_atom": 4.74, "band_gap_eV": 3.08, "gap_is_direct": true, "least_direct_gap_eV": 3.08, "density_g_per_cm3": 1.67, "volume_Å3_per_atom": 8.78, "magnetic_order": "none", "covalent_groups_of_non_metals_per_formula_unit": {"C4H6N3": 1, "C2HO4": 1, "H2O": 1}, "dimensions_of_bonding": 0, "is_polar": false, "nearest_neighbours_Å": {"H–O": 0.98, "H–N": 1.02, "C–H": 1.08, "C–O": 1.23, "C–N": 1.32}, "neighbours": {"C1": "1 H at 1.08 Å and 2 C at 1.37 and 1.40 Å (C–C–C 117°)", "C2 and C3": "1 H at 1.09 Å, 1 N at 1.32 to 1.34 Å and 1 C at 1.37 to 1.40 Å (N–C–C 120 to 124°)", "C4": "3 N (1 at 1.32, 1 at 1.35 and 1 at 1.36 Å)", "C5 and C6": "2 O at 1.23 to 1.30 Å (125 to 127° apart) and 1 C at 1.55 Å", "H1, H2 and H3": "1 C at 1.08 to 1.09 Å", "H4": "1 N at 1.06 Å, facing 1 O at 1.62 Å (N–H···O 175°)", "H5 and H6": "1 N at 1.02 to 1.03 Å, facing 1 O at 1.79 to 1.83 Å (N–H···O 172 to 176°)", "H7 and H9": "1 O at 0.98 Å, facing 1 O at 1.80 to 1.94 Å (O–H···O 142 to 165°)", "H8": "1 O at 1.03 Å, facing 1 O at 1.52 Å (O–H···O 169°)", "O1, O2 and O5": "1 C at 1.23 to 1.25 Å", "O3": "1 H at 1.03 Å and 1 C at 1.30 Å", "O4": "2 H at 0.98 Å (105° apart)", "N1": "2 C at 1.32 and 1.35 Å (117° apart)", "N2": "1 H at 1.06 Å and 2 C at 1.34 and 1.36 Å (C–N–C 121°)", "N3": "2 H at 1.02 and 1.03 Å (119° apart) and 1 C at 1.32 Å"}, "lowest_mixture_of_other_formulas": [{"formula": "NH4HCO3", "space_group": "Pccn", "share_of_atoms": 0.652, "formation_energy_eV_per_atom": -0.965, "structure_is_from": "the Materials Project"}, {"formula": "C", "share_of_atoms": 0.185}, {"formula": "NH4CH2O2N", "space_group": "Ibam", "share_of_atoms": 0.12, "formation_energy_eV_per_atom": -0.731, "structure_is_from": "the Materials Project"}, {"formula": "N2", "space_group": "P4_2/mnm", "share_of_atoms": 0.043, "formation_energy_eV_per_atom": -0.047, "structure_is_from": "the Materials Project"}], "energy_above_that_mixture_meV_per_atom": 147}, "measured": ["Measured at 120 K: a = 6.295 Å, b = 6.339 Å, c = 11.111 Å, α = 75.05°, β = 84.30° and γ = 86.03° (Eshtiagh-Hosseini et al., Acta Crystallographica E, 2009; COD 2224065). The relaxed volume is 5.2% smaller. In the measured cell, the relaxed fractional coordinates put every atom but H within 0.10 Å of its measured place, and every H within 0.26 Å. A measured place of H is often rough, above all where it was found with X-rays, which hardly see H and put it too near the atom that it is bonded to.", "Measured: volume 9.26 Å³/atom (120 K, diffraction)."], "structure": {"cell": {"a": 6.065, "b": 6.289, "c": 11.03, "alpha": 74.81, "beta": 84.09, "gamma": 86.87}, "sites": [["C", "2i", 0.1689, 0.278, 0.3532], ["C", "2i", 0.1829, 0.5061, 0.3332], ["C", "2i", 0.1889, 0.1994, 0.2478], ["C", "2i", 0.229, 0.5618, 0.1194], ["C", "2i", 0.2851, 0.2877, 0.8299], ["C", "2i", 0.321, 0.1847, 0.7163], ["H", "2i", 0.1459, 0.1688, 0.4467], ["H", "2i", 0.1723, 0.5777, 0.4134], ["H", "2i", 0.1837, 0.0267, 0.2485], ["H", "2i", 0.2384, 0.2769, 0.0529], ["H", "2i", 0.2633, 0.8576, 0.9884], ["H", "2i", 0.2664, 0.6249, 0.9275], ["H", "2i", 0.31, 0.6436, 0.6239], ["H", "2i", 0.3398, 0.9098, 0.6675], ["H", "2i", 0.4609, 0.7729, 0.5092], ["O", "2i", 0.2673, 0.1588, 0.9382], ["O", "2i", 0.2779, 0.4933, 0.8017], ["O", "2i", 0.3239, 0.9702, 0.7466], ["O", "2i", 0.3295, 0.7901, 0.5655], ["O", "2i", 0.3446, 0.3021, 0.6082], ["N", "2i", 0.2105, 0.6468, 0.2205], ["N", "2i", 0.22, 0.3402, 0.1335], ["N", "2i", 0.2574, 0.6904, 0.004]], "relaxed_in": "r²SCAN+rVV10", "before_relaxation": {"source": "a measured one from the Crystallography Open Database", "space_group": "P-1", "cell": {"a": 6.295, "b": 6.339, "c": 11.111, "alpha": 75.05, "beta": 84.3, "gamma": 86.03}, "sites": [["C", "2i", 0.1746, 0.277, 0.3472], ["C", "2i", 0.1869, 0.503, 0.3289], ["C", "2i", 0.1952, 0.2013, 0.2428], ["C", "2i", 0.2305, 0.5594, 0.1174], ["C", "2i", 0.283, 0.2859, 0.83], ["C", "2i", 0.3161, 0.1829, 0.7173], ["H", "2i", 0.153, 0.1818, 0.4284], ["H", "2i", 0.1759, 0.5588, 0.401], ["H", "2i", 0.1895, 0.0492, 0.2495], ["H", "2i", 0.235, 0.29, 0.059], ["H", "2i", 0.258, 0.836, 0.992], ["H", "2i", 0.27, 0.637, 0.929], ["H", "2i", 0.306, 0.661, 0.609], ["H", "2i", 0.314, 0.901, 0.687], ["H", "2i", 0.46, 0.772, 0.518], ["O", "2i", 0.2664, 0.1595, 0.937], ["O", "2i", 0.2756, 0.4892, 0.8026], ["O", "2i", 0.3088, 0.9712, 0.7475], ["O", "2i", 0.3244, 0.7844, 0.5656], ["O", "2i", 0.3456, 0.2958, 0.6112], ["N", "2i", 0.2128, 0.6436, 0.2189], ["N", "2i", 0.2235, 0.3419, 0.1301], ["N", "2i", 0.2566, 0.689, 0.0036]]}}, "notes_on_the_results": {"notes": ["DFT reaches this structure both by itself and after a learned potential has taken the relaxation's first steps. No distortion of lower symmetry was looked for, except any that an order of spins or orbitals brings, so the crystal may be unstable against one.", "Its volume ends 5% smaller than in the measured structure from which it began. The calculation leaves out thermal and zero-point expansion.", "The strongest bonds, judged by their lengths, form separate C₄H₆N₃, C₂HO₄ and H₂O groups, and the shortest contact between those is H–O at 1.52 Å. Between atoms other than H it is O–O at 2.54 Å.", "The relaxed crystal is itself among the listed phases, and the Materials Project or the COD lists a sample in its space group.", "No moments survive from a start with parallel spins.", "The band gap is direct, at the zone-boundary point k = (0, 0.5, 0). Here k is in the reciprocal axes of the conventional cell."]}, "run_times": {"relaxation_and_ground_state": ["The learned potential PET-MAD, first guess at the structure, which DFT may not use (46 atoms): 35 s on 4 vCPUs (AMD EPYC).", "r²SCAN+rVV10 single point, 2 runs (46 atoms, 24 k-points, spin-polarised): 12 to 15 s each on 16 vCPUs (AMD EPYC).", "r²SCAN+rVV10 relaxation, 4 runs (46 atoms): from 9 s (24 k-points, 2 steps) to 28 s (24 k-points, 14 steps) on 16 vCPUs (AMD EPYC), summing to 73 s.", "r²SCAN+rVV10 single point with band energies, 3 runs (46 atoms, 24 k-points): from 8 s (bands at 24 k-points) to 26 s (bands at 124 k-points) on 16 vCPUs (AMD EPYC), summing to 44 s.", "Together these used 41 vCPU-minutes."]}}